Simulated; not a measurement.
{"formula": "RbAlTi3O8", "space_group": "Cm", "property": "effective masses", "method": {"name": "r²SCAN without spin–orbit coupling or phonons, as the bare bands' conductivity masses, averaged over each edge's carriers at 300 K", "program": "The DFT code and BoltzTraP2 26.3.1"}, "notes": ["A carrier's mass is the harmonic mean over directions.", "The distance to the next band is the least at one k-point, among the states within 0.1 eV of the edge.", "Coordinates of k are in the reciprocal axes of the conventional cell.", "The remaining notes are on the crystal's structure and ground state.", "In a wide-gap oxide of Ti, V, Nb, Ta, Mo or W, the gap in r²SCAN is typically 0 to 15% below the measured edge of absorption, by our tests."], "caution": "Some of these results are doubtful; see the notes after them.", "structure": {"cell": {"a": 14.151, "b": 2.962, "c": 10.015, "beta": 134.81}, "sites": [["Rb", "2a", 0, 0, 0], ["Al", "2a", 0.1464, 0, 0.8112], ["Ti", "2a", 0.3352, 0, 0.4891], ["Ti", "2a", 0.6585, 0, 0.5168], ["Ti", "2a", 0.8345, 0, 0.164], ["O", "2a", 0.0359, 0, 0.3675], ["O", "2a", 0.292, 0, 0.6401], ["O", "2a", 0.3276, 0, 0.2872], ["O", "2a", 0.3372, 0, 0.0386], ["O", "2a", 0.6506, 0, 0.9427], ["O", "2a", 0.6593, 0, 0.7024], ["O", "2a", 0.7058, 0, 0.3624], ["O", "2a", 0.9607, 0, 0.6266]], "relaxed_in": "r²SCAN", "starting_structure": "a calculated one from the Materials Project"}, "values": {"electron_mass_mₑ": 3.5, "electron_masses_by_direction_mₑ": {"along b": 1.3, "at 22° from the normal to the ab plane": 27, "at 22° from a": 44}, "electron_density_of_states_mass_mₑ": 5.5, "effective_density_of_conduction_states_at_300_K_per_cm3": 3.2e+20, "conduction_bottom_at": "Γ", "distance_to_the_next_conduction_band_eV": 0.06, "hole_mass_mₑ": 2.1, "hole_masses_by_direction_mₑ": {"at 17° from the normal to the ab plane": 1.4, "along b": 2.6, "at 17° from a": 2.9}, "hole_density_of_states_mass_mₑ": 3.1, "effective_density_of_valence_states_at_300_K_per_cm3": 1.3e+20, "valence_top_at": "near k = (0.69, 0, −0.39)", "distance_to_the_next_valence_band_eV": 0.16}, "ground_state": {"method": "r²SCAN", "program": "dft", "energy_above_hull_meV_per_atom": 21, "magnetic_order": "none"}, "notes_on_the_results": {"notes": ["The remaining notes are on the crystal's structure and ground state.", "The crystal's relaxation began in space group P1 with 13 atoms in the primitive cell, and ended within 0.03 Å of the higher symmetry of space group Cm."], "on_the_method": {"known_error": "We have no test on bands as narrow as its electrons', whose masses depend strongly on the functional, and whose real carriers often hop as small polarons, while in our tests the holes' masses of nine semiconductors were 13% off HSE06's."}}, "run_times": {"this_property": ["r²SCAN single point with band energies, 5 runs (13 atoms, 72 k-points): from 14 s (bands at 272 k-points) to 22 s (bands at 196 k-points) on 16 vCPUs (Intel Xeon), summing to 91 s.", "r²SCAN single point with band energies (13 atoms, 72 k-points, bands at 1 k-point): 11 s on 4 vCPUs (Intel Xeon).", "BoltzTraP2, band interpolation and Boltzmann transport (13 atoms, 7 bands, 702 irreducible k-points): 20 s on 4 vCPUs (Intel Xeon).", "Together these used 26 vCPU-minutes."]}}